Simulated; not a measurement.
{"formula": "SrLaMnWO6", "space_group": "I-4", "property": "orbital make-up of the electronic states", "method": {"name": "r²SCAN+U (U = 1.7 eV on Mn and 3 eV on W), with Löwdin's projections of the states", "program": "our DFT code", "known_error": "In our tests on eleven compounds of Cr to Ni, VASP's U, which acts on other orbitals than our DFT code's, gave the d states 1 to 9 points more of the valence edge, in one made the lowest empty state another band's, and moved the d states' centre up by up to 0.4 eV and the anion's p down by up to 0.6 in the five where those were compared, while another choice of orbitals often changes a share by 10 to 60% of itself."}, "notes": ["Our DFT code projects the states on free atoms' orbitals, made orthogonal by Löwdin's method, and our own script averages over energy, so counts and shares are approximate.", "A shell's centre is the mean energy of the middle 80% of its filled states, over all its element's atoms, and its marks are the means around their 10% and 90% points. Its count includes its share of the bonds, so a formally empty shell has one too.", "What a shell has below the lowest energy that is counted, as in the 2s bands of N, O and F, is left out, so its count can be short.", "Energies are from the valence-band top, and states are counted down to −12 eV. A shell may have gaps between its marks, so its centre is a mean and needn't be a level. Weight in a distant band can pull a mark far out, and the centre too.", "The U lowers the filled states of the shell that it acts on and raises the empty ones, so these figures depend on its size.", "The shares of the highest filled and the lowest empty state are means over any states that are degenerate with them. Those within 0.3 eV can differ, since a flatter band nearby can outweigh that state.", "The rest of the states lies in shells that aren't named, such as most elements' outer s, or in no orbital, as between the atoms. Most metals' empty p shells aren't projected on, so their neighbours' counts and shares take in part of that weight.", "The empty d shell of Sr is projected on for the shares, and not for the counts.", "The d shells of Sr and La are wide enough to take in part of the neighbours' states, so their weight in the filled states can be too high.", "The f shell of La is empty in the free atom, so its count is mixed in from other states, and its weight in the filled states depends much on the projection.", "r²SCAN puts the empty f levels of La too low, so their share of the lowest empty states can be too high.", "These states are calculated without spin–orbit coupling, which would split W 5d.", "The remaining notes are on the crystal's structure and ground state.", "The gap in r²SCAN+U may be too narrow, but a U on Mo or W can also open a gap in a crystal that is really a metal.", "The magnetic orders were compared without spin–orbit coupling, which is strong on W, and can change which is lowest.", "r²SCAN+U can choose the wrong magnetic order, or give one to a crystal that really has none."], "caution": "The crystal's structure or ground state is in some doubt; see the notes after the results.", "values": {"filled_shells": {"La 5d": {"electrons_per_atom": 1.2, "centre_eV": -4.96, "lower_mark_eV": -6.7, "upper_mark_eV": -2.9}, "La 4f": {"electrons_per_atom": 0.2, "centre_eV": -3.89, "lower_mark_eV": -6.0, "upper_mark_eV": -1.6}, "Mn 3d": {"electrons_per_atom": 5.2, "centre_eV": -3.09, "lower_mark_eV": -5.9, "upper_mark_eV": -0.9}, "W 5d": {"electrons_per_atom": 3.3, "centre_eV": -5.48, "lower_mark_eV": -7.1, "upper_mark_eV": -0.4}, "O 2p": {"electrons_per_atom": 5.0, "centre_eV": -4.54, "lower_mark_eV": -6.7, "upper_mark_eV": -2.7}}, "shares_within_0.3_eV_of_the_valence_band_top_percent": {"W 5d": 50, "O 2p": 41, "La 5d": 2, "La 4f": 2, "Mn 3d": 1, "Sr 4d": 1, "the rest": 3}, "shares_within_0.3_eV_of_the_conduction_band_bottom_percent": {"W 5d": 59, "O 2p": 19, "La 5d": 7, "La 4f": 5, "Mn 3d": 3, "Sr 4d": 2, "the rest": 4}, "shares_of_the_highest_filled_state_percent": {"W 5d": 50, "O 2p": 41, "La 4f": 2, "Mn 3d": 1, "La 5d": 1, "Sr 4d": 1, "the rest": 3}, "shares_of_the_lowest_empty_state_percent": {"W 5d": 61, "O 2p": 11, "La 5d": 9, "Mn 3d": 7, "La 4f": 7, "Sr 4d": 3, "the rest": 3}}, "structure": {"cell": {"a": 5.733, "c": 8.002}, "sites": [["Sr", "2a", 0, 0, 0], ["La", "2b", 0, 0, 0.5], ["Mn", "2c", 0, 0.5, 0.25], ["W", "2d", 0, 0.5, 0.75], ["O", "4f", 0, 0.5, 0.5123], ["O", "8g", 0.1792, 0.1978, 0.7379]], "relaxed_in": "r²SCAN+U (U = 1.7 eV on Mn and 3 eV on W)", "starting_structure": "a calculated one from the Materials Project"}, "ground_state": {"method": "r²SCAN+U", "program": "our DFT code", "energy_above_hull_meV_per_atom": 47, "magnetic_order": "antiferromagnetic"}, "notes_on_the_results": {"notes": ["The remaining notes are on the crystal's structure and ground state.", "The lowest calculated mixture of competing phases rests on the fitted energy of W, with which that metal's compounds are usually off by 0.1 eV for each of its atoms, and seldom by over 0.3. Alloys and other metal-rich compounds of W are left out in r²SCAN+U, and one of them might lower the mixture.", "The electrons with a U may settle in several states, and this is the lowest that a search found in this cell."]}, "run_times": {"this_property": ["Our DFT code, r²SCAN+U single point with density of states, 2 runs (20 atoms, 75 k-points, 700-point k-mesh for the density of states, spin-polarised): 2.2 to 2.3 min each on 16 vCPUs (AMD EPYC).", "Of these, the runs added for the analysis of the shells (methods run: r²SCAN+U) used 37 vCPU-minutes.", "Of these, the runs added for the analysis of the band edges (methods run: r²SCAN+U) used 36 vCPU-minutes.", "A calculation may also rest on runs that weren't added for it."]}}